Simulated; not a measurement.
{"formula": "CaPdBi", "space_group": "F-43m", "property": "Bader charges", "method": {"name": "r²SCAN+rVV10, with Bader's analysis of the density", "program": "our DFT code", "known_error": "In our tests on over 100 crystals, our DFT code's and VASP's mean charges of an element differed by 0.01 e in the median, and by about 0.3 e at most, in perchlorates, where our DFT code's match a calculation with all the electrons."}, "notes": ["A Bader charge is not an oxidation state: in a salt it's usually smaller, and in an alloy it also counts how the atoms share the space.", "Our own script averages the atoms' charges, and gives any maximum of the density on a bond between two like atoms of a non-metal or metalloid to those atoms.", "Electrons between the atoms, as in an electride, count as an atom's unless the density has a maximum there.", "The values leave out spin–orbit coupling."], "caution": "The crystal's structure or ground state is in some doubt; see the notes after the results.", "structure": {"cell": {"a": 6.716}, "sites": [["Ca", "4a", 0, 0, 0], ["Pd", "4c", 0.25, 0.25, 0.25], ["Bi", "4b", 0.5, 0.5, 0.5]], "relaxed_in": "r²SCAN+rVV10", "starting_structure": "a calculated one from the Alexandria database"}, "values": {"mean_charges_e": {"Ca": 1.38, "Pd": -0.92, "Bi": -0.46}, "mean_basin_volumes_Å3": {"Ca": 13.9, "Pd": 25.6, "Bi": 36.2}}, "ground_state": {"method": "r²SCAN+rVV10", "program": "our DFT code", "energy_above_hull_meV_per_atom": 54, "magnetic_order": "none"}, "notes_on_the_results": {"notes": ["The remaining notes are on the crystal's structure and ground state.", "The crystal lies 54 meV per atom above another structure of this formula, one from the Materials Project in space group Pnma.", "Spin–orbit coupling takes the ground state's density of states at the Fermi level from 0.71 to 0.57 per eV per atom."]}, "run_times": {"this_property": ["Our DFT code, r²SCAN+rVV10 single point with Bader charges (3 atoms, 14×14×14 k-mesh): 19 s on 4 vCPUs (Intel Xeon)."]}}